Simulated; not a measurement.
{"material": "MoTeS on HfS₂", "family": "stacked monolayers of transition-metal dichalcogenides", "design": {"first": "HfS2", "second": "MoTeS"}, "what": "The band offsets of one monolayer on another. The barrier for an electron is the second sheet's conduction edge less the first's, and for a hole the first's valence edge less the second's. Where a sheet's two faces are of different elements, the one named last faces the other sheet. A polar sheet's free structure may be given either way up. No sheet's stability was tested. Structures are Cartesian, in Å.", "method": "Each free sheet is relaxed in r²SCAN+rVV10 within its structure type, after a rough relaxation in PBEsol. Its band edges against the vacuum are HSE06's, with r²SCAN's shift by spin–orbit coupling. A slightly strained common cell, relaxed in r²SCAN+rVV10, adds the dipole that joining makes. It stands for a twisted or incommensurate stack, on which the spacing and binding depend. The sheets' mixing of states and screening of each other are left out, as are excitons, and an alloy is one ordered cell. All is in VASP, without spin polarisation.", "check_against_measurements": {"summary": "Five measured barriers for electrons, all between dichalcogenides of Mo, W or Pt, were missed by 0.07 eV on average, and the difference between two that share a sheet by 0.13 eV, against 0.29 for predicting no change. Three are differences of excitons' energies that neglect their binding, so are probably too small (Baranowski 2017, Catanzaro 2023, Zhao 2024), one is converted from a valence offset (Li 2021, with Goryca 2019's gaps), and the only one from tunnelling spectra was missed by 0.26 eV (Zhang 2025). No polar sheet, no sheet of Zr, Hf or Pd, and no gap or binding energy was checked.", "properties": {"barrier for electrons": {"bar": "missed, with only five measured junctions and four independent changes, where it asks for six of each (their error in a change was 0.13 eV, against 0.29 for predicting none)", "least_change_taken_as_resolved": "0.3 eV"}}, "failed": {"barrier for holes": "an error in a change of 1.12 eV, against a bar of 0.35 and 1.07 for predicting no change, mostly through three doubtful measurements among nine"}}, "caution": "Some of these results are doubtful; see the notes after them.", "first": {"name": "HfS2", "formula": "HfS2", "structure_type": "octahedra, like CdI₂", "edges_against_the_facing_vacuum_eV": {"r2SCAN": {"valence": -6.692, "conduction": -5.065}, "HSE06": {"valence": -6.999, "conduction": -4.911}, "HSE06_with_spin_orbit_shift": {"valence": -6.925, "conduction": -4.918}}, "edges_in_this_cell's_zone": ["Γ", "M"], "gap_eV": 2.007, "least_direct_gap_eV": 2.883, "vacuum_rise_from_far_to_facing_side_eV": 0.0, "before_relaxing": {"symbols": ["S", "Hf", "S"], "cell": [[3.6465, 0.0, 0.0], [-1.82325, 3.157962, 0.0], [0.0, 0.0, 16.877623]], "positions": [[-0.0, 2.105308, 7.0], [0.0, 0.0, 8.438812], [1.82325, 1.052654, 9.877623]]}, "relaxed": {"symbols": ["S", "Hf", "S"], "cell": [[3.628752, 0.0, 0.0], [-1.814376, 3.142591, 0.0], [0.0, 0.0, 16.875097]], "positions": [[-0.0, 2.095061, 7.0], [-0.0, 0.0, 8.437548], [1.814376, 1.04753, 9.875097]]}}, "second": {"name": "MoTeS", "formula": "MoTeS", "structure_type": "trigonal prisms, like MoS₂", "edges_against_the_facing_vacuum_eV": {"r2SCAN": {"valence": -6.036, "conduction": -4.918}, "HSE06": {"valence": -6.316, "conduction": -4.807}, "HSE06_with_spin_orbit_shift": {"valence": -6.302, "conduction": -4.812}}, "edges_in_this_cell's_zone": ["0.06 Å⁻¹ from Γ", "K"], "gap_eV": 1.49, "least_direct_gap_eV": 1.747, "vacuum_rise_from_far_to_facing_side_eV": 1.564, "before_relaxing": {"symbols": ["S", "Mo", "Te"], "cell": [[3.1571, 0.0, 0.0], [-1.57855, 2.734129, 0.0], [0.0, 0.0, 17.622371]], "positions": [[-0.0, 1.822753, 7.0], [0.0, 0.0, 8.576602], [-0.0, 1.822753, 10.622371]]}, "relaxed": {"symbols": ["S", "Mo", "Te"], "cell": [[3.353592, 0.0, 0.0], [-1.676796, 2.904296, 0.0], [0.0, 0.0, 17.358721]], "positions": [[-0.0, 1.936197, 7.0], [-0.0, 0.0, 8.468787], [-0.0, 1.936197, 10.358721]]}}, "alignment": "type II, with electrons in HfS₂ and holes in MoTeS, 1.38 eV apart", "barriers_from_first_into_second_eV": {"electron": 0.112, "hole": -0.629}, "stack": {"principal_strains": [[0.0127, 0.0127], [-0.0123, -0.0123]], "spacing_A": 3.331, "rigid_binding_meV_per_A2": 15.6, "rise_of_second_sheet_by_the_dipole_eV": 0.006, "before_relaxing": {"symbols": ["S", "Hf", "S", "S", "Hf", "S", "S", "Hf", "S", "S", "Hf", "S", "S", "Hf", "S", "S", "Hf", "S", "S", "Hf", "S", "S", "Hf", "S", "S", "Hf", "S", "S", "Hf", "S", "S", "Hf", "S", "S", "Hf", "S", "S", "Hf", "S", "S", "Mo", "Te", "S", "Mo", "Te", "S", "Mo", "Te", "S", "Mo", "Te", "S", "Mo", "Te", "S", "Mo", "Te", "S", "Mo", "Te", "S", "Mo", "Te", "S", "Mo", "Te", "S", "Mo", "Te", "S", "Mo", "Te", "S", "Mo", "Te", "S", "Mo", "Te", "S", "Mo", "Te", "S", "Mo", "Te", "S", "Mo", "Te"], "cell": [[13.250041, 0.0, 0.0], [-6.62502, 11.474872, 0.0], [0.0, 0.0, 23.635818]], "positions": [[-1.52885, 9.121052, 7.0], [-3.057701, 10.59219, 8.437548], [-3.567319, 8.532598, 9.875097], [2.038469, 8.23837, 7.0], [0.509617, 9.709507, 8.437548], [0.0, 7.649915, 9.875097], [5.605787, 7.355687, 7.0], [4.076936, 8.826825, 8.437548], [3.567319, 6.767233, 9.875097], [9.173106, 6.473005, 7.0], [7.644255, 7.944142, 8.437548], [7.134638, 5.88455, 9.875097], [-0.509616, 5.590322, 7.0], [-2.038468, 7.06146, 8.437548], [-2.548085, 5.001868, 9.875097], [3.057702, 4.70764, 7.0], [1.528851, 6.178777, 8.437548], [1.019234, 4.119185, 9.875097], [6.625021, 3.824957, 7.0], [5.09617, 5.296095, 8.437548], [4.586553, 3.236503, 9.875097], [10.19234, 2.942275, 7.0], [8.663489, 4.413412, 8.437548], [8.153871, 2.35382, 9.875097], [0.509617, 2.059592, 7.0], [-1.019234, 3.53073, 8.437548], [11.72119, 1.471138, 9.875097], [4.076936, 1.17691, 7.0], [2.548085, 2.648047, 8.437548], [2.038468, 0.588455, 9.875097], [7.644255, 0.294227, 7.0], [6.115404, 1.765365, 8.437548], [-1.019234, 11.180645, 9.875097], [4.586553, 10.886417, 7.0], [9.682723, 0.882682, 8.437548], [2.548085, 10.297963, 9.875097], [-5.096169, 10.003735, 7.0], [0.0, 0.0, 8.437548], [6.115404, 9.41528, 9.875097], [-3.00251, 7.819915, 13.277097], [-4.658765, 8.776154, 14.745884], [-3.00251, 7.819915, 16.635818], [0.31, 7.819915, 13.277097], [-1.346255, 8.776154, 14.745884], [0.31, 7.819915, 16.635818], [3.62251, 7.819915, 13.277097], [1.966256, 8.776154, 14.745884], [3.62251, 7.819915, 16.635818], [6.935021, 7.819915, 13.277097], [5.278766, 8.776154, 14.745884], [6.935021, 7.819915, 16.635818], [-1.346255, 4.951197, 13.277097], [-3.00251, 5.907436, 14.745884], [-1.346255, 4.951197, 16.635818], [1.966255, 4.951197, 13.277097], [0.31, 5.907436, 14.745884], [1.966255, 4.951197, 16.635818], [5.278765, 4.951197, 13.277097], [3.622511, 5.907436, 14.745884], [5.278765, 4.951197, 16.635818], [8.591276, 4.951197, 13.277097], [6.935021, 5.907436, 14.745884], [8.591276, 4.951197, 16.635818], [0.31, 2.082479, 13.277097], [-1.346255, 3.038718, 14.745884], [0.31, 2.082479, 16.635818], [3.62251, 2.082479, 13.277097], [1.966255, 3.038718, 14.745884], [3.62251, 2.082479, 16.635818], [6.93502, 2.082479, 13.277097], [5.278766, 3.038718, 14.745884], [6.93502, 2.082479, 16.635818], [10.247531, 2.082479, 13.277097], [8.591276, 3.038718, 14.745884], [10.247531, 2.082479, 16.635818], [-4.658765, 10.688633, 13.277097], [0.31, 0.17, 14.745884], [-4.658765, 10.688633, 16.635818], [-1.346255, 10.688633, 13.277097], [3.62251, 0.17, 14.745884], [-1.346255, 10.688633, 16.635818], [1.966255, 10.688633, 13.277097], [6.935021, 0.17, 14.745884], [1.966255, 10.688633, 16.635818], [5.278766, 10.688633, 13.277097], [10.247531, 0.17, 14.745884], [5.278766, 10.688633, 16.635818]]}, "relaxed": {"symbols": ["S", "Hf", "S", "S", "Hf", "S", "S", "Hf", "S", "S", "Hf", "S", "S", "Hf", "S", "S", "Hf", "S", "S", "Hf", "S", "S", "Hf", "S", "S", "Hf", "S", "S", "Hf", "S", "S", "Hf", "S", "S", "Hf", "S", "S", "Hf", "S", "S", "Mo", "Te", "S", "Mo", "Te", "S", "Mo", "Te", "S", "Mo", "Te", "S", "Mo", "Te", "S", "Mo", "Te", "S", "Mo", "Te", "S", "Mo", "Te", "S", "Mo", "Te", "S", "Mo", "Te", "S", "Mo", "Te", "S", "Mo", "Te", "S", "Mo", "Te", "S", "Mo", "Te", "S", "Mo", "Te", "S", "Mo", "Te"], "cell": [[13.250041, 0.0, 0.0], [-6.62502, 11.474872, 0.0], [0.0, 0.0, 23.559948]], "positions": [[-1.528737, 9.1208, 7.001477], [-3.058199, 10.591623, 8.422512], [-3.567952, 8.536502, 9.836753], [2.038067, 8.237852, 7.001416], [0.509447, 9.709437, 8.421784], [-0.002331, 7.648712, 9.829874], [5.607228, 7.355187, 7.000788], [4.077551, 8.827522, 8.422717], [3.566306, 6.762699, 9.83681], [9.173412, 6.473774, 7.000317], [7.644697, 7.943772, 8.423589], [7.133192, 5.884942, 9.841643], [-0.509708, 5.590104, 7.001267], [-2.037986, 7.060484, 8.422386], [-2.550559, 5.00278, 9.838417], [3.056471, 4.707062, 7.000263], [1.529355, 6.179051, 8.422606], [1.015678, 4.118592, 9.840661], [6.625202, 3.824827, 7.000473], [5.096249, 5.296386, 8.423653], [4.587976, 3.235887, 9.840873], [10.19176, 2.940975, 7.000764], [8.663347, 4.412989, 8.423598], [8.157592, 2.354799, 9.839607], [0.508756, 2.059356, 7.0], [-1.018825, 3.530232, 8.423242], [11.723362, 1.470267, 9.84195], [4.076408, 1.178676, 7.000878], [2.547748, 2.648205, 8.423486], [2.038236, 0.589793, 9.8407], [7.645376, 0.293535, 7.000498], [6.114665, 1.765507, 8.422928], [-1.016485, 11.183117, 9.832249], [4.587698, 10.885826, 7.000126], [9.682641, 0.882775, 8.423105], [2.550659, 10.293978, 9.834839], [-5.096004, 10.005014, 7.000108], [0.000206, -2e-06, 8.422746], [6.115187, 9.415449, 9.840694], [-2.999912, 7.815547, 13.173064], [-4.658771, 8.775331, 14.650837], [-3.002379, 7.819967, 16.559698], [0.311734, 7.821329, 13.178865], [-1.346352, 8.775326, 14.653908], [0.309976, 7.819587, 16.559948], [3.62345, 7.823341, 13.171169], [1.966792, 8.777111, 14.653442], [3.622597, 7.819931, 16.559572], [6.935251, 7.819484, 13.165939], [5.279556, 8.777148, 14.650468], [6.935044, 7.819675, 16.558998], [-1.343484, 4.952455, 13.169189], [-3.002018, 5.90584, 14.651628], [-1.346226, 4.951027, 16.559192], [1.969556, 4.954329, 13.168857], [0.310919, 5.907075, 14.652173], [1.966318, 4.951021, 16.559134], [5.278474, 4.953451, 13.165293], [3.623194, 5.908188, 14.651296], [5.278753, 4.95104, 16.559102], [8.592045, 4.951066, 13.165923], [6.935173, 5.907362, 14.649964], [8.591458, 4.95098, 16.559029], [0.311044, 2.081965, 13.163956], [-1.346042, 3.038115, 14.649503], [0.31007, 2.082469, 16.558836], [3.62128, 2.081288, 13.166984], [1.966067, 3.038744, 14.649646], [3.622473, 2.082163, 16.55898], [6.931395, 2.081574, 13.168941], [5.277519, 3.039015, 14.650381], [6.935138, 2.082426, 16.559449], [10.245238, 2.084096, 13.166342], [8.590708, 3.038529, 14.65029], [10.247573, 2.082113, 16.558882], [-4.659782, 10.686149, 13.167436], [0.309918, 0.170074, 14.649559], [-4.658729, 10.68854, 16.559003], [-1.34779, 10.686678, 13.176538], [3.621102, 0.169802, 14.651293], [-1.346076, 10.688475, 16.559784], [1.962083, 10.692067, 13.175128], [6.933714, 0.170397, 14.653367], [1.966293, 10.688434, 16.559706], [5.277381, 10.690979, 13.166444], [10.247408, 0.17096, 14.650796], [5.278958, 10.688452, 16.558878]]}}, "notes_on_the_results": {"warnings": ["One barrier is too near zero for this method to settle the type of alignment."]}, "run_times": ["r²SCAN+rVV10 relaxation of a free sheet in VASP, on 9×9 k-points (3 atoms): 265 s on 16 vCPUs (Intel Xeon).", "r²SCAN and HSE06 bands of a free sheet in VASP, on 18×18 k-points, 2 runs (3 atoms): 206 to 262 s each on 16 vCPUs (Intel Xeon).", "r²SCAN bands of a free sheet with spin–orbit coupling in VASP, on 36×36 k-points, 2 runs (3 atoms): 470 to 525 s each on 16 vCPUs (AMD EPYC, Intel Xeon).", "r²SCAN+rVV10 relaxation of a free sheet in VASP, on 10×10 k-points (3 atoms): 472 s on 16 vCPUs (Intel Xeon).", "r²SCAN+rVV10 search for the stack's spacing in VASP, on 2×2 k-points (87 atoms): 2,903 s on 60 vCPUs (Intel Xeon).", "r²SCAN+rVV10 relaxation of the stack in VASP, on 2×2 k-points (87 atoms): 2,263 s on 60 vCPUs (AMD EPYC).", "r²SCAN+rVV10 energy and dipole of the stack in VASP, on 2×2 k-points (87 atoms): 1,247 s on 60 vCPUs (AMD EPYC).", "r²SCAN+rVV10 energy and dipole of the stack's lower sheet in VASP, on 2×2 k-points (39 atoms): 906 s on 60 vCPUs (AMD EPYC).", "r²SCAN+rVV10 energy and dipole of the stack's upper sheet in VASP, on 2×2 k-points (48 atoms): 1,070 s on 60 vCPUs (AMD EPYC)."]}